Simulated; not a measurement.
{"material": "amorphous Si₅₉B₂₃Al₁₃Zr₅ oxynitride with 58% N", "family": "silicate glasses and oxynitrides", "design": {"base": "Si", "second": "Al", "second_percent": 13, "third": "Zr", "third_percent": 5, "fourth": "B", "fourth_percent": 23, "nitrogen": 58}, "nominal_atomic_percent": {"Al": 5.39, "B": 9.54, "N": 33.94, "O": 24.58, "Si": 24.47, "Zr": 2.07}, "method": "One cell of this glass, which learned potentials quenched from the melt and DFT then relaxed. One cell's values scatter about the glass's. Springs kept the hot anions from pairing. So fast a quench leaves more disorder than a real glass has, and the composition may really crystallise or unmix. VASP then calculated the cells in r²SCAN+rVV10 at one k-point, without spin. A cell counts as relaxed if no force is over 0.15 eV/Å. A learned potential proposes how the ions follow a strain or a field, and directions in which it slides are pinned. That can leave one cell's modulus a fifth too high. The moduli are Voigt's averages, an upper bound. Neighbours are counted within 1.32 times the cation's usual distance to its three nearest anions, and their means are over the cations. The mean bond length averages each kind of bond's median. The formation energy is from the elements' crystals and molecules, whose runs had their own cutoff and k-meshes, with no correction. The electrons' responses are plain r²SCAN's. The spectrum is of independent electrons on a finer mesh, with the empty bands raised by HSE06's shift. Tauc's line is fitted where α is 30,000 to 200,000 per cm, and no gap is given where it ends well below the cells' lowest transitions. The index is at 633 nm, from ε∞ in a finite field, with that spectrum's dispersion.", "check_against_measurements": {"summary": "Against measurements on dense films and bulk glasses of oxides and oxynitrides, this method's mean error, and its root-mean-square error in a change, were: density 1% low and 5% (45 cases); Young's modulus 18% low and 21% (29 cases); index 1% high and 3% (34 cases); dielectric constant κ 3% low and 37% (76 cases); Tauc gap 13% low and 23% (31 cases, and 1 with no value). Over amorphous materials of all sorts, they were 1% high and 2% for 50 bond lengths, and 1% high and 13% for 53 coordination numbers. No formation energy or thermal conductivity was compared.", "properties": {"density": {"bar": "met", "least_change_taken_as_resolved": "12%"}, "Young's modulus": {"bar": "missed, with an error in a change of 21% (23% among films), against a bar of 11% and 64% for predicting no change", "least_change_taken_as_resolved": "26%"}, "refractive index": {"bar": "missed, with an error in a change of 4.1% among films, against a bar of 3.5% and 19% for predicting no change", "least_change_taken_as_resolved": "7%"}, "dielectric constant κ": {"bar": "missed, with an error in a change of 37% (45% among films), against a bar of 15% and 90% for predicting no change", "least_change_taken_as_resolved": "57%"}, "Tauc gap": {"bar": "missed, with an error in a change of 23%, against a bar of 9% and 39% for predicting no change", "least_change_taken_as_resolved": "26%"}, "mean bond length": {"bar": "missed, with an error in a change of 2.7% among films, against a bar of 2% and 22% for predicting no change", "least_change_taken_as_resolved": "4%"}, "mean coordination number": {"bar": "missed, with an error in a change of 13% (15% among films), against a bar of 10% and 69% for predicting no change", "least_change_taken_as_resolved": "17%"}}}, "caution": "Some of these results are doubtful; see the notes after them.", "atoms_in_the_cell": {"Al": 5, "B": 9, "N": 34, "O": 24, "Si": 25, "Zr": 2}, "density_g_per_cm3": 2.735, "youngs_modulus_gpa": 152.93, "mean_coordination": 3.902, "mean_bond_length_angstrom": 1.705, "formation_energy_ev_per_atom": -1.798, "static_dielectric_constant": 6.845, "refractive_index": 1.823, "tauc_gap_ev": 3.542, "bulk_modulus_gpa": 105.577, "shear_modulus_gpa": 60.755, "electronic_dielectric_constant": 3.237, "hse06_gap_between_levels_at_gamma_ev": 4.01, "failures": [], "structure_from_the_learned_potential": {"cubic_cell_side_angstrom": 10.635, "positions_angstrom": {"Al": [[5.067, 4.664, 1.883], [8.624, 8.194, 1.116], [1.175, 8.327, 0.727], [2.707, 2.375, 1.109], [4.875, 1.249, 6.171]], "B": [[3.213, 7.835, 2.795], [7.44, 0.924, 4.486], [8.717, 9.852, 9.548], [9.709, 3.829, 4.55], [8.421, 5.587, 0.217], [0.123, 2.423, 0.203], [4.559, 7.478, 4.886], [7.523, 2.329, 6.65], [4.874, 0.579, 0.505]], "N": [[8.651, 4.637, 4.004], [7.142, 5.492, 6.356], [3.491, 0.889, 0.349], [2.222, 3.278, 7.091], [3.783, 2.128, 5.059], [10.112, 2.409, 4.229], [8.849, 4.642, 9.939], [6.069, 5.835, 2.877], [9.821, 8.019, 4.228], [0.912, 10.118, 0.359], [7.798, 10.164, 4.167], [10.125, 1.794, 1.29], [3.081, 8.826, 10.219], [4.248, 3.027, 2.364], [3.494, 6.11, 8.731], [9.604, 10.224, 8.378], [10.28, 10.551, 2.846], [4.419, 8.085, 2.012], [1.76, 0.897, 8.832], [10.362, 4.452, 5.694], [1.858, 2.05, 2.749], [9.615, 7.34, 7.403], [8.865, 9.872, 0.333], [8.088, 1.472, 5.683], [7.669, 9.076, 8.908], [8.354, 6.972, 10.336], [7.484, 8.3, 6.233], [1.891, 8.118, 2.414], [4.78, 7.211, 6.246], [1.056, 7.101, 9.964], [2.786, 4.3, 4.424], [7.94, 3.171, 7.706], [10.535, 1.935, 7.0], [3.448, 7.133, 4.08]], "O": [[4.447, 5.047, 0.358], [10.018, 2.142, 9.52], [7.281, 8.183, 2.192], [5.855, 1.363, 1.089], [6.706, 3.603, 2.071], [5.692, 8.184, 4.256], [5.728, 4.383, 8.749], [10.175, 10.453, 5.426], [5.394, 10.009, 0.162], [5.731, 7.597, 10.573], [6.158, 2.582, 6.456], [0.893, 6.122, 3.779], [5.633, 10.39, 5.728], [6.522, 1.626, 3.729], [3.444, 3.271, 9.429], [8.4, 5.468, 1.562], [2.253, 6.079, 6.18], [6.292, 6.935, 8.337], [4.643, 4.443, 6.537], [10.256, 7.703, 1.642], [2.57, 8.1, 7.694], [10.556, 4.292, 8.233], [1.303, 3.02, 0.169], [4.141, 1.363, 7.73]], "Si": [[3.412, 3.609, 5.885], [0.559, 3.548, 6.872], [3.372, 6.772, 7.143], [4.27, 4.716, 9.422], [6.254, 4.176, 7.198], [2.33, 10.525, 10.192], [5.828, 2.245, 2.404], [0.08, 0.922, 8.376], [2.885, 2.177, 8.301], [0.211, 1.638, 2.884], [0.41, 7.553, 3.118], [9.142, 3.486, 8.815], [10.131, 0.052, 1.119], [6.985, 7.67, 9.555], [4.585, 8.642, 0.402], [3.079, 2.769, 3.66], [9.797, 1.39, 5.591], [2.513, 7.499, 9.223], [9.509, 9.693, 4.114], [6.428, 6.962, 6.753], [2.299, 5.89, 4.562], [8.72, 8.794, 7.552], [6.676, 9.335, 5.138], [7.548, 4.891, 2.794], [5.93, 7.509, 2.657]], "Zr": [[10.105, 6.263, 9.045], [9.082, 6.228, 5.54]]}}, "structure_relaxed_by_dft": {"cubic_cell_side_angstrom": 10.627, "positions_angstrom": {"Al": [[5.075, 4.654, 1.889], [8.616, 8.194, 1.108], [1.174, 8.335, 0.73], [2.712, 2.4, 1.078], [4.873, 1.243, 6.179]], "B": [[3.21, 7.838, 2.794], [7.436, 0.919, 4.475], [8.708, 9.839, 9.539], [9.722, 3.838, 4.552], [8.401, 5.563, 0.23], [0.113, 2.451, 0.212], [4.549, 7.473, 4.877], [7.523, 2.319, 6.638], [4.875, 0.593, 0.48]], "N": [[8.653, 4.64, 4.017], [7.128, 5.475, 6.34], [3.49, 0.898, 0.339], [2.218, 3.287, 7.1], [3.772, 2.119, 5.064], [10.13, 2.42, 4.229], [8.813, 4.606, 9.953], [6.08, 5.826, 2.879], [9.822, 8.012, 4.239], [0.899, 10.121, 0.344], [7.8, 10.151, 4.168], [10.122, 1.805, 1.29], [3.073, 8.825, 10.225], [4.257, 3.019, 2.362], [3.481, 6.104, 8.726], [9.6, 10.212, 8.369], [10.276, 10.551, 2.84], [4.424, 8.093, 2.015], [1.754, 0.912, 8.833], [10.355, 4.464, 5.706], [1.869, 2.045, 2.724], [9.6, 7.302, 7.422], [8.851, 9.867, 0.332], [8.091, 1.481, 5.662], [7.667, 9.056, 8.895], [8.338, 6.945, 10.329], [7.485, 8.278, 6.223], [1.887, 8.123, 2.413], [4.767, 7.212, 6.236], [1.051, 7.108, 9.969], [2.78, 4.288, 4.42], [7.917, 3.166, 7.703], [10.523, 1.943, 7.0], [3.443, 7.122, 4.068]], "O": [[4.44, 5.059, 0.374], [9.998, 2.123, 9.514], [7.298, 8.159, 2.207], [5.859, 1.39, 1.047], [6.727, 3.598, 2.06], [5.689, 8.181, 4.251], [5.716, 4.371, 8.749], [10.185, 10.453, 5.415], [5.393, 10.009, 0.141], [5.732, 7.588, 10.569], [6.149, 2.571, 6.445], [0.891, 6.107, 3.753], [5.642, 10.379, 5.74], [6.495, 1.6, 3.713], [3.435, 3.276, 9.444], [8.441, 5.462, 1.582], [2.24, 6.077, 6.17], [6.287, 6.923, 8.32], [4.635, 4.442, 6.538], [10.24, 7.721, 1.649], [2.556, 8.101, 7.69], [10.538, 4.279, 8.253], [1.287, 3.065, 0.174], [4.141, 1.375, 7.737]], "Si": [[3.407, 3.606, 5.887], [0.557, 3.556, 6.877], [3.362, 6.767, 7.134], [4.266, 4.721, 9.427], [6.251, 4.166, 7.193], [2.326, 10.528, 10.186], [5.84, 2.241, 2.385], [0.079, 0.918, 8.367], [2.881, 2.184, 8.306], [0.22, 1.641, 2.882], [0.409, 7.552, 3.118], [9.116, 3.467, 8.821], [10.115, 0.064, 1.111], [6.978, 7.65, 9.541], [4.588, 8.642, 0.402], [3.08, 2.756, 3.658], [9.8, 1.396, 5.585], [2.507, 7.496, 9.224], [9.511, 9.687, 4.111], [6.417, 6.947, 6.735], [2.295, 5.88, 4.547], [8.72, 8.767, 7.542], [6.681, 9.323, 5.136], [7.563, 4.888, 2.794], [5.932, 7.5, 2.652]], "Zr": [[10.104, 6.244, 9.054], [9.079, 6.209, 5.531]]}}, "notes_on_the_results": {"known_limit": "Over the 6 cells of amorphous Si₅₉B₂₃Al₁₃Zr₅ oxynitride with 58% N, 4 of the 57 B atoms have only two neighbours. The learned potential's fast quench often leaves such atoms, so boron's coordination here, and the properties that depend on it, needn't be a real glass's."}, "run_times": ["melt and quench on the learned potential PET-MAD-S 1.6 (with VASP's single points, to correct its pressure), 6 runs (99 to 101 atoms): 6,514 to 7,002 s each on 4 vCPUs (AMD EPYC).", "r²SCAN+rVV10 relaxation in VASP, 6 runs (99 to 101 atoms): 324 to 497 s each on 16 vCPUs (AMD EPYC, Intel Xeon).", "r²SCAN response to a field in VASP, 4 runs (99 to 101 atoms): 1,039 to 1,261 s each on 16 vCPUs (AMD EPYC).", "r²SCAN+rVV10 force constants in VASP, 4 runs (99 to 101 atoms): 372 to 557 s each on 16 vCPUs (AMD EPYC, Intel Xeon).", "r²SCAN+rVV10 elastic constants in VASP, 6 runs (99 to 101 atoms): 569 to 746 s each on 16 vCPUs (AMD EPYC, Intel Xeon).", "HSE06 levels in VASP, 4 runs (99 to 101 atoms): 122 to 189 s each on 16 vCPUs (AMD EPYC).", "r²SCAN optical spectrum in VASP, 4 runs (99 to 101 atoms): 496 to 558 s each on 16 vCPUs (AMD EPYC)."]}